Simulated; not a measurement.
{"property": "adsorption energy", "adsorbate": "Zr(NMe2)4", "adsorbate_name": "tetrakis(dimethylamido)zirconium", "adsorbate_formula": "C8H24N4Zr", "surface": "W(110), with half a layer of O in threefold hollows (2×1)", "series": ["Adsorption of compounds of Zr on W(110), with half a layer of O in threefold hollows (2×1), changing the ligands", "Adsorption of the compounds M(NMe2)4 on W(110), with half a layer of O in threefold hollows (2×1), changing the central atom M", "Adsorption of Zr(NMe2)4 on metals with adsorbed O, changing the metal, with its usual cover of O"], "definition": "The energy of the slab with one adsorbate, less those of the relaxed clean slab and the free adsorbate, so that a negative one means binding. It has no zero-point, thermal or spin–orbit term.", "method": "Plane-wave PAW DFT, with a dipole correction and Gaussian smearing of 0.2 eV, extrapolated to none. r²SCAN+rVV10 relaxed the slabs at a cutoff of 570 eV with a Γ-centred 3×3 mesh. rev-vdW-DF2 and vdW-DF2 each relaxed the lowest structure and its references again, with no search of its own (so a looser form may be lower in it) and with the slab scaled to its own lattice, at 510 eV (570 for vdW-DF2). The free adsorbate is in a box, at Γ with 0.01 eV of smearing, relaxed from a conformer that the learned potential OrbMol chose. The DFT code's cutoffs are the middle of a smooth edge, and its single points have its search for lower electronic states. The slab's runs have no spin.", "slab": "The slab was cut from the bulk crystal, with 4 atomic layers. The lowest 2 are held at the bulk's places. Its cell has 64 W and 8 O, and one adsorbate on one side, which is 0.88 per nm².", "search": "The learned potential PET-MAD with D3 and another learned potential proposed poses from 240 starts and 48 further moves. DFT took a few steps in 10 trials, and went on to relax 2. The search was for the whole molecule, and didn't look for its reactions, whose products may lie much lower. Starts were put in contact, so a barrier may lie between the gas and a structure here.", "known_errors": "This sort of face wasn't checked against measurements. On others r²SCAN+rVV10 mostly bound small adsorbates too strongly, with mean errors of 23% for atoms, radicals and CO on bare metals, 31% for other molecules there and 41% on bare conducting compounds. Against the RPA on its own structures, on Cu, Ru, Mo and TiN, r²SCAN+rVV10 bound molecules more strongly by 0.42 eV on average (44%, in 38 cases), and atoms and radicals by 0.45 eV (12%, in 17). rev-vdW-DF2 did so by 21% and 13%. In 70 random cases, two searches that were at least as thorough as this one differed by over 0.05 eV in five (by up to 1.2 eV, or about 50%), and in a sixth only one of them found a minimum with the molecule whole. So a lower structure is missed in a few per cent or more. In 25 cases, 1.3 to 2 times the area moved the energy by 0.02 eV on average (1%), and 0.19 at most. On ten metallic faces two more held layers moved CO's and O's energies by 0.06 eV on average (2%), and by 0.13 at most.", "doubts": ["Some of these results are doubtful; see the notes after them."], "adsorption_energy_eV": {"r²SCAN+rVV10": -3.13, "rev-vdW-DF2": -2.58, "vdW-DF2": -1.85}, "agreement": "The 3 functionals agree on the sign. They span 1.28 eV, or 41% of r²SCAN+rVV10's value.", "in_r²SCAN+rVV10": {"geometry": {"about": "A bond here is a distance within 0.4 Å of the sum of two covalent radii, or 0.3 Å with H.", "binding": "Its Zr is bonded to 2 O of the surface; 1 of its N is bonded to 1 W of the surface; 1 of its N is bonded to 2 W of the surface.", "bonds_to_the_surface": {"adsorbate Zr (which had bonds to 4 N) to surface O (which had bonds to 3 W)": {"ang": [2.22, 2.27], "bond_index_ICOBI": [0.37, 0.33]}, "adsorbate N (which had bonds to 2 C and 1 Zr) to surface W (which had 1 O among its neighbours)": {"ang": [2.3, 2.33], "bond_index_ICOBI": [0.43, 0.37]}, "adsorbate N (which had bonds to 2 C and 1 Zr) to surface W (which had 2 O among its neighbours)": {"ang": [2.47], "bond_index_ICOBI": [0.22]}}, "height_of_its_lowest_N_over_the_outermost_O_ang": 0.89, "its_most_changed_bonds_free_and_adsorbed_ang": {"Zr–N": [[2.058, 2.57], [2.059, 2.283], [2.058, 2.064], [2.058, 2.062]], "C–N": [[1.443, 1.486], [1.443, 1.484], [1.448, 1.48], [1.448, 1.474]], "C–H": [[1.101, 1.091], [1.1, 1.092], [1.098, 1.091], [1.101, 1.095]]}, "largest_move_in_the_slab_but_for_H_ang": {"W": 0.25}, "shortest_distance_to_its_periodic_images_ang": 2.91}, "parts_of_the_energy_eV": {"straining_the_slab": 0.8, "straining_the_adsorbate": 2.89, "between_its_periodic_images_without_the_slab": -0.03, "joining_the_two_in_those_shapes": -6.79}, "rVV10's_term_within_the_whole_eV": -1.41, "bader_charges_e": {"net_on_the_adsorbate's_atoms": 0.28, "at_its_closest_bonds_before_and_after": {"adsorbate Zr (which had bonds to 4 N)": [2.36, 2.45], "surface O (which had bonds to 3 W)": [-1.14, -1.26], "surface W (which had 1 O among its neighbours)": [0.38, 0.55], "adsorbate N (which had bonds to 2 C and 1 Zr)": [-1.26, -1.21]}}, "dipole_of_the_free_adsorbate_debye": 0.03, "work_function_clean_and_covered_eV": [5.13, 3.42], "d_band_centre_of_the_clean_site_from_the_fermi_level_eV": {"W": -0.18}, "other_relaxed_structures": [{"binding": "It is split into C6H18N3Zr (bonded to the surface's O and W) and C2H6N (bonded to the surface's W). Within the adsorbate 1 Zr–N bond opened.", "energy_from_the_same_zero_eV": -2.9}], "structure": {"about": "In Å, from the slab's nearest atom, with z along the outward normal.", "cell_ang": [[10.951, 0.0, 0.0], [-3.65, 10.325, 0.0], [0.0, 0.0, 32.0]], "adsorbate": ["Zr 5.09 1.36 1.87", "C 5.04 4.22 3.11", "N 4.97 2.79 3.36", "C 4.60 2.55 4.74", "H 4.10 4.71 3.41", "H 5.85 4.69 3.68", "H 5.20 4.44 2.05", "H 5.38 2.88 5.44", "H 4.40 1.50 4.92", "H 3.69 3.12 5.00", "C 2.31 2.71 1.90", "N 2.88 1.47 1.32", "C 2.16 0.36 1.97", "H 2.37 2.68 3.00", "H 2.85 3.60 1.56", "H 1.25 2.81 1.62", "H 2.44 -0.60 1.53", "H 1.08 0.47 1.86", "H 2.39 0.34 3.04", "C 8.05 0.80 1.77", "N 7.44 1.85 0.93", "C 7.72 3.13 1.62", "H 7.76 -0.20 1.44", "H 7.75 0.93 2.82", "H 9.15 0.86 1.75", "H 7.18 3.96 1.14", "H 7.37 3.10 2.66", "H 8.78 3.36 1.62", "C 5.98 -0.41 4.23", "N 5.20 -0.35 3.00", "C 4.75 -1.68 2.65", "H 6.37 0.57 4.51", "H 5.37 -0.78 5.07", "H 6.83 -1.10 4.12", "H 4.27 -1.70 1.67", "H 5.58 -2.39 2.60", "H 4.02 -2.06 3.39"], "nearest_atoms_of_the_slab": ["O 0.00 0.00 0.00", "O 10.14 2.62 0.05", "O 4.76 2.72 0.14", "O 5.48 0.01 0.09", "W 3.10 1.71 -0.96", "W 8.61 1.76 -1.08", "O 3.72 5.21 0.01", "W 6.05 1.73 -1.11", "W 7.74 4.42 -1.23", "O 9.21 5.21 0.00", "O 6.43 -2.55 0.01", "W 6.89 -0.90 -1.15", "W 1.43 -0.91 -1.15", "O 0.94 -2.56 0.01", "W 2.26 4.36 -1.20", "W 4.04 -0.81 -1.21", "W 0.51 1.66 -1.15", "W 5.11 4.29 -1.17", "W 9.52 -0.80 -1.21", "W 4.99 -3.38 -1.19", "W 10.59 4.25 -1.15", "W 6.82 6.96 -1.19", "W 2.38 -3.48 -1.15"]}}, "as_the_other_functionals_relaxed_it": {"rev-vdW-DF2": {"lattice_longer_by_percent": 0.3, "bond_from_its_Zr_to_O_ang": 2.23}, "vdW-DF2": {"lattice_longer_by_percent": 2.7, "binding": "Its Zr is bonded to 2 O of the surface; 2 of its N are each bonded to 1 W of the surface.", "bond_from_its_Zr_to_O_ang": 2.29}}, "orbital_levels_from_the_vacuum_eV": {"about": "An empty level within 1.2 eV of the vacuum is left out.", "r²SCAN+rVV10": {"free_adsorbate": {"highest_filled": -4.71}}}, "notes_on_the_results": {"doubts": ["It counts as whole, but has 1 Zr–N bond stretched by over 18%, and so has gone part of the way to a reaction."]}, "runs_below": "They are those on the slab with its adsorbate, and any that ran out of memory. The references' had like inputs, and are left out with their warnings. The first steps were stopped after six on purpose, which the DFT code can call a failure.", "run_times": ["run in the DFT code that needed more memory, 9 runs: 66 to 550 s each on 8 vCPUs (AMD EPYC, Intel Xeon).", "relaxations with a learned potential, and not DFT (109 atoms): 36 s on one shared H100.", "search for poses with the learned potential PET-MAD-S 1.6.0 and D3 (109 atoms): 1,333 s on 16 vCPUs (Intel Xeon).", "r²SCAN+rVV10 first steps from several poses in the DFT code, 3 runs (109 atoms): 558 to 2,517 s each on 16 vCPUs (AMD EPYC, Intel Xeon).", "r²SCAN+rVV10 relaxation, 2 runs (109 atoms): 786 to 895 s each on 16 vCPUs (AMD EPYC).", "r²SCAN+rVV10 single point, 2 runs (109 atoms): 240 to 441 s each on 16 vCPUs (AMD EPYC).", "rev-vdW-DF2 relaxation (109 atoms): 918 s on 8 vCPUs (AMD EPYC).", "rev-vdW-DF2 single point (109 atoms): 102 s on 16 vCPUs (AMD EPYC).", "vdW-DF2 relaxation (109 atoms): 584 s on 16 vCPUs (AMD EPYC).", "vdW-DF2 single point (109 atoms): 86 s on 16 vCPUs (AMD EPYC)."]}